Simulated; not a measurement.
{"formula": "AuAlS2", "space_group": "P2/c", "property": "effective masses", "method": {"name": "r²SCAN without spin–orbit coupling or phonons, as the bare bands' conductivity masses, averaged over each edge's carriers at 300 K", "program": "The DFT code and BoltzTraP2 26.3.1", "known_error": "In our tests against HSE06 with spin–orbit coupling, r²SCAN's mean masses were 8% off for the electrons of 12 semiconductors and 13% off for the holes of nine, which were mostly too light."}, "notes": ["A carrier's mass is the harmonic mean over directions.", "The distance to the next band is the least at one k-point, among the states within 0.1 eV of the edge.", "Spin–orbit coupling on its heavy atoms can change the masses markedly.", "Coordinates of k are in the reciprocal axes of the conventional cell.", "The remaining notes are on the crystal's structure and ground state.", "With spin–orbit coupling a gap in r²SCAN is usually too narrow, so it needn't be nearer the real one than the gap without."], "structure": {"cell": {"a": 6.961, "b": 3.553, "c": 6.133, "beta": 97.28}, "sites": [["Au", "2a", 0, 0, 0], ["Al", "2f", 0.5, 0.2325, 0.25], ["S", "4g", 0.3134, 0.2468, 0.5529]], "relaxed_in": "r²SCAN", "starting_structure": "a calculated one from the Alexandria database"}, "values": {"electron_mass_mₑ": 0.3, "electron_masses_by_direction_mₑ": {"at 18° from the normal to the ab plane": 0.16, "along b": 0.41, "at 18° from a": 0.78}, "electron_density_of_states_mass_mₑ": 0.38, "effective_density_of_conduction_states_at_300_K_per_cm3": 5.8e+18, "conduction_bottom_at": "Γ", "distance_to_the_next_conduction_band_eV": 0.45, "hole_mass_mₑ": 0.4, "hole_masses_by_direction_mₑ": {"at 5° from the normal to the ab plane": 0.19, "at 5° from a": 0.7, "along b": 1.0}, "hole_density_of_states_mass_mₑ": 0.5, "effective_density_of_valence_states_at_300_K_per_cm3": 9e+18, "valence_top_at": "zone-boundary point k = (0, 0.5, 0)", "distance_to_the_next_valence_band_eV": 1.78}, "ground_state": {"method": "r²SCAN", "program": "dft", "energy_above_hull_meV_per_atom": 53, "magnetic_order": "none"}, "notes_on_the_results": {"notes": ["The remaining notes are on the crystal's structure and ground state.", "The crystal lies 53 meV per atom above another structure of this formula, one from OQMD in space group R-3m.", "At its size, the gap in r²SCAN is typically 20 to 40% too narrow, by our tests, and can be under half the real one."]}, "run_times": {"this_property": ["r²SCAN single point with band energies (8 atoms, 150 k-points, bands at 99 k-points): 18 s on 4 vCPUs (Intel Xeon).", "r²SCAN single point with band energies, 4 runs (8 atoms, 150 k-points): from 9 s (bands at 279 k-points) to 11 s (bands at 320 k-points) on 16 vCPUs (Intel Xeon), summing to 40 s.", "BoltzTraP2, band interpolation and Boltzmann transport (8 atoms, 3 bands, 595 irreducible k-points): 7 s on 4 vCPUs (AMD EPYC).", "Together these used 12 vCPU-minutes."]}}